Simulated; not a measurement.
{"formula": "MgCdTe2", "space_group": "Pmn2_1", "property": "point defect", "of": {"defect": "Cd on Te's site", "site_is_one_of": [["Te", "2a", 0, 0.0777, 0.372], ["Te", "2a", 0, 0.4134, 0.8768]]}, "method": {"name": "DD-RSH-CAM supercell at one k-point, with the atoms held where r²SCAN+rVV10 left them after a search in PBEsol, and corrected for its size", "program": "VASP 6.6.1, with our DFT code for the band gap and the permittivities, and pydefect 0.10.1 for the correction"}, "notes": ["Charges from +2 to −4 were calculated, in a supercell of 48 atoms whose images lie 10.9 Å apart. There, at one mean-value k-point, away from Γ, VASP relaxed 22 defect structures with PBEsol, and then, with r²SCAN+rVV10, the best at each charge that the defect held. A relaxation stops, often at its first step in the second functional, once it is predicted to gain under 4 meV more in the first or 8 meV in the second, and that gain is counted. One that runs out of steps may have up to 50 meV left. The size correction (after Kumagai and Oba) uses a static permittivity of 8.4 to 8.8 by axis.", "VASP then ran DD-RSH-CAM on six of the defect's structures and on the perfect cell, with the atoms held. Those are the states that were stable in r²SCAN or might become so, and the hybrid hasn't tested any other charge. The valence-band top is the perfect cell's highest level, moved by r²SCAN's step from its k-point to the true top, and the gap of 2.9 eV is DD-RSH-CAM's by our DFT code. These values leave out spin–orbit coupling, which narrows the ground state's gap by 0.22 eV. DD-RSH-CAM's share of exact exchange falls from 100% at short range to 17% at long range, which is the inverse of the crystal's electronic permittivity, and is half way between at 0.4 Å.", "Only the nearest neighbours are listed, so longer bonds may be left out.", "The remaining notes are on the crystal's structure and ground state.", "The gap in r²SCAN+rVV10 is typically 20 to 30% too narrow, by our tests.", "With spin–orbit coupling a gap in r²SCAN+rVV10 is usually too narrow, so it needn't be nearer the real one than the gap without."], "caution": "Some of these results are doubtful; see the notes after them.", "values": {"host_band_gap_eV": 2.91, "stable_charges": [2, 0, -1], "further_charges_may_be_stable": true, "transition_levels": [{"charges": "+2/0", "above_valence_band_eV": 1.62, "below_conduction_band_eV": 1.28}, {"charges": "0/-1", "above_valence_band_eV": 2.39, "below_conduction_band_eV": 0.52}]}, "structure": {"cell": {"a": 4.587, "b": 7.908, "c": 7.498}, "sites": [["Mg", "2a", 0, 0.0815, 0], ["Cd", "2a", 0, 0.4142, 0.4996], ["Te", "2a", 0, 0.0777, 0.372], ["Te", "2a", 0, 0.4134, 0.8768]], "relaxed_in": "r²SCAN+rVV10", "starting_structure": "a calculated one from the Alexandria database"}, "ground_state": {"method": "r²SCAN+rVV10", "program": "our DFT code", "energy_above_hull_meV_per_atom": 3, "magnetic_order": "none"}, "notes_on_the_results": {"notes": ["As the Fermi level rises through the gap, the defect's charge seems to go from +2 to 0, then −1. (+2/0) lies 1.62 eV above the valence-band top and 1.28 eV below the conduction-band bottom. It takes more than one electron at once, but there the charge +1 lies 0.03 eV higher, so near that a negative U isn't shown. (0/−1) lies 2.39 eV above the valence-band top and 0.52 eV below the conduction-band bottom.", "Counting from the valence-band top, the study from r²SCAN+rVV10's energies, in HSE06's gap of 2.4 eV, has (+2/0) at 1.20 eV; (0/−1) at 1.99 eV. That puts (+2/0) 1.15 eV and (0/−1) 0.36 eV below HSE06's conduction-band bottom.", "At a charge of −1, with one unpaired electron and 58% of the atoms' spin on one Cd and two Mg, it has 3 Mg at 2.75 to 3.06 Å and 1 Cd at 2.82 Å, where Te had 3 Mg at 2.79 Å and 1 Cd at 2.83 Å, and lies 0.5 Å off the site, and one Cd atom has moved 1.5 Å off its site. At a charge of 0, it has 1 Cd at 2.85 Å and 3 Mg at 2.88 to 3.17 Å, where Te had 3 Mg at 2.79 Å and 1 Cd at 2.83 Å, and lies 0.5 Å off the site, and one Cd atom has moved 1.5 Å off its site. At a charge of +2, it has 1 Cd at 3.03 Å and 2 Mg at 3.52 Å, where Te had 3 Mg at 2.79 Å and 1 Cd at 2.83 Å (of which 1 Mg is now 3.77 Å away), and lies 0.6 Å off the site, and one Mg atom has moved 1.4 Å away from the defect's site.", "It didn't settle on every site, so a lower one may have been missed.", "The study in r²SCAN has these doubts, which the hybrid hasn't tested. A separate search, for the crystal's doping limits, found this defect lower, with a formation energy at the valence-band top of 0.26 eV at a charge of +2, 1.34 eV at +1, 4.32 eV at −1 and 6.59 eV at −2, though perhaps on another site. So a stable charge or a level may be missing or wrong here.", "Another form of this crystal is 1 meV per atom lower, so this one may be unstable to a distortion that this supercell can't hold."], "on_the_method": {"known_error": "This sort of defect wasn't checked systematically, but donors' levels deeper than 0.1 eV were 0.4 eV from measured ones on average, and anion vacancies' 0.2 eV."}}, "run_times": {"this_property": ["Our DFT code, r²SCAN DFPT permittivity and Born charges with their ground state (8 atoms, 54 k-points, further k-points of its own for the field's response): 40 s on 16 vCPUs (AMD EPYC).", "Our DFT code, RPA@r²SCAN dielectric matrix at one q-point with its ground state (8 atoms, 2 k-points, 1,135 empty bands, 150 eV screening cutoff): 23 s on 16 vCPUs (AMD EPYC).", "Our DFT code, DD-RSH-CAM single point (8 atoms, 45 k-points): 58 s on 16 vCPUs (AMD EPYC).", "Our DFT code, DD-RSH-CAM's screened stand-in single point with band energies (8 atoms, 45 k-points, bands at 2 k-points): 79 s on 16 vCPUs (AMD EPYC).", "Our DFT code, r²SCAN single point, 2 runs (8 atoms): 7 s (45 k-points) and 14 s (144 k-points) on 4 vCPUs (AMD EPYC).", "Our DFT code, r²SCAN single point with band energies, 2 runs (8 atoms, 45 k-points): 6 s (bands at 4 k-points) and 11 s (bands at 48 k-points) on 4 vCPUs (AMD EPYC).", "Our DFT code, HSE06 single point with band energies (8 atoms, 45 k-points, bands at 2 k-points): 65 s on 16 vCPUs (AMD EPYC).", "Our DFT code, r²SCAN single point with band energies (8 atoms, 72 k-points, bands at 4 k-points): 13 s on 4 vCPUs (AMD EPYC).", "Our DFT code, r²SCAN DFPT Γ-point phonons, permittivity and Born charges with their ground state (8 atoms, 54 k-points, further k-points of its own for the field's response): 58 s on 16 vCPUs (AMD EPYC).", "pydefect, finite-size charge corrections, 30 runs: 2 to 3 s each on 4 vCPUs (AMD EPYC), summing to 78 s.", "Its runs, timed or not, include those on the perfect crystal, and the semilocal search for the defect's structures."]}}